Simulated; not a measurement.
{"title": "W dissolved in IrSi", "series": ["Guests in IrSi, between the sites", "Guests in IrSi, on the Ir site", "Guests in IrSi, on the Si site", "W in silicides, between the sites", "W in silicides, on a metal's site", "W in silicides, on a non-metal's site"], "method": "Plane-wave PAW DFT in our DFT code, in a neutral periodic cell of the ideal crystal, of fixed size, at 0 K, with no zero-point energy or spin–orbit coupling. The learned potential PET-OMat-S 1.0 proposed starting structures, and gives none of the values. r²SCAN relaxed them with quicker settings: a 2×2×2 k-mesh, a smearing of 0.2 eV, coarser grids, larger cores for a host's late metals, and plane waves that fade out around 390 eV. r²SCAN's energies are single points at those structures, on a 6×6×5 mesh (interpolated from a coarser one) with that cutoff at 570 eV and a search for lower electronic and magnetic states, and are extrapolated from a smearing of 0.1 eV to none. PBEsol, RPBE and optB86b-vdW gave single points on the coarse mesh, with spin only where r²SCAN has moments and with those structures stretched to each one's own lattice, and take r²SCAN's correction for the mesh.", "definitions": "A solution energy is that of putting one guest atom in the crystal, and is positive where that costs energy. The guest comes from body-centred cubic W. A removed host atom goes to a reservoir at either of two limits. Each is where the host meets that pure element (face-centred cubic Ir; diamond-cubic Si) or, if that comes first, where the other element's vacancies cost nothing. Each method has its own limits, which are named as in r²SCAN. These are outer bounds, which ignore antisites, the host's other compounds and any that the guest would form. A relaxation volume is by how much the defect would swell the crystal at a fixed shape (which the bulk modulus also assumes), from the cell's pressure. The strain energy is roughly what that swelling would take off the solution energy, and hasn't been taken off. A route's highest saddle includes the making of any vacancy, and so is its activation energy in equilibrium, along its easiest direction. Routes and sites that aren't listed aren't compared, and may be lower.", "known_errors": "These solution energies haven't been checked against measurements. Interstitials' barriers in compounds haven't been checked against measurements. In compounds, activation energies were on average 51% off the measured ones, and 9 of 10 were too high. That misses our mark for the values. In tests, a final mesh 1.6 times as dense moved 9 solution energies by 0.03 eV on average (0.9% of their size, and 0.06 eV at most). Cells of twice the size moved 15 solution energies by 0.05 eV on average (1.4% of their size, and 0.19 eV at most). VASP in our DFT code's place moved 9 solution energies by 0.01 eV on average (0.3% of their size, and 0.03 eV at most).", "doubts": ["Some of these results are doubtful; see the notes after them."], "host": {"name": "IrSi", "structure": "MnP type", "space_group": "Pnma (62)", "r²SCAN lattice constants, Å": [5.54, 3.259, 6.265], "r²SCAN bulk modulus, GPa": 242, "supercell": "96 sites, at least 11.61 Å from their images", "formation energy, eV per atom": {"r²SCAN": -0.73, "PBEsol": -0.73, "RPBE": -0.66, "optB86b-vdW": -0.65}, "r²SCAN mean Bader charges, e": {"Ir": -1.32, "Si": 1.32}, "r²SCAN chemical potentials, in eV from the pure elements'": {"Ir-rich": {"Ir": 0.0, "Si": -1.46}, "Si-rich": {"Ir": -1.46, "Si": 0.0}}}, "sites": {"on the Ir site": {"solution energy, eV": {"against pure Ir": {"r²SCAN": 1.85, "PBEsol": 1.74, "RPBE": 1.66, "optB86b-vdW": 1.62}, "Ir-rich": {"r²SCAN": 1.85, "PBEsol": 1.74, "RPBE": 1.66, "optB86b-vdW": 1.62}, "Si-rich": {"r²SCAN": 0.39, "PBEsol": 0.28, "RPBE": 0.33, "optB86b-vdW": 0.33}}, "agreement": "r²SCAN, PBEsol, RPBE and optB86b-vdW put its value against pure Ir from 1.62 to 1.85 eV, a spread of 12% of r²SCAN's value.", "in r²SCAN": {"guest's nearest atoms' distances, Å": {"Si": [2.52, 2.52, 2.57, 2.6, 2.62, 2.62], "Ir": [2.71, 2.83, 2.84, 2.85, 3.15, 3.16]}, "guest's Bader charge, e": 0.71, "guest's Bader volume, Å³": 14.6, "guest's moment, μB": 0.29, "relaxation volume, Å³": 2.6, "those distances in the perfect crystal, Å": {"Si": [2.4, 2.4, 2.44, 2.46, 2.56, 2.56], "Ir": [2.83, 2.83, 3.04, 3.04]}, "guest's distance from the site, Å": 0.12, "largest move of a host atom, Å": 0.2, "strain energy of the fixed cell, eV": 0.0, "atoms around the guest (x y z from it, Å)": "Si -1.07 1.60 1.62; Si -1.07 -1.60 1.62; Si 0.88 0.00 2.41; Si -1.97 0.00 -1.70; Si 1.80 1.72 -0.79; Si 1.80 -1.73 -0.79; Ir 2.63 0.00 0.62; Ir -0.06 1.50 -2.40; Ir -0.06 -1.50 -2.40; Ir -2.79 0.00 0.62; Ir -0.02 3.15 0.11; Ir -0.02 -3.15 0.11"}}, "on the Si site": {"solution energy, eV": {"against pure Si": {"r²SCAN": 2.51, "PBEsol": 2.74, "RPBE": 2.28, "optB86b-vdW": 2.31}, "Ir-rich": {"r²SCAN": 1.04, "PBEsol": 1.28, "RPBE": 0.96, "optB86b-vdW": 1.02}, "Si-rich": {"r²SCAN": 2.51, "PBEsol": 2.74, "RPBE": 2.28, "optB86b-vdW": 2.31}}, "agreement": "r²SCAN, PBEsol, RPBE and optB86b-vdW put its value against pure Si from 2.28 to 2.74 eV, a spread of 18% of r²SCAN's value.", "in r²SCAN": {"guest's nearest atoms' distances, Å": {"Ir": [2.44, 2.44, 2.49, 2.59, 2.63, 2.63], "Si": [2.83, 2.83]}, "guest's Bader charge, e": 1.36, "guest's Bader volume, Å³": 12.9, "guest's moment, μB": 0.0, "relaxation volume, Å³": 7.0, "those distances in the perfect crystal, Å": {"Ir": [2.4, 2.4, 2.44, 2.46, 2.56, 2.56], "Si": [2.71, 2.71]}, "guest's distance from the site, Å": 0.24, "largest move of a host atom, Å": 0.26, "strain energy of the fixed cell, eV": 0.03, "atoms around the guest (x y z from it, Å)": "Ir -0.97 1.89 1.21; Ir -0.97 -1.89 1.21; Ir -0.94 0.00 -2.31; Ir 1.80 -0.01 -1.87; Ir 1.78 -1.83 0.61; Ir 1.78 1.84 0.61; Si -1.98 1.72 -1.06; Si -1.99 -1.72 -1.06; Si -2.69 0.00 2.03; Si 2.75 0.00 1.96; Si 0.05 -3.37 -0.32; Si 0.05 3.37 -0.32; Si 0.81 -1.68 2.90; Si 0.82 1.68 2.90"}}, "added, as an interstitial": {"solution energy, eV": {"r²SCAN": 3.57, "PBEsol": 3.62, "RPBE": 3.21, "optB86b-vdW": 3.24}, "agreement": "r²SCAN, PBEsol, RPBE and optB86b-vdW put it from 3.21 to 3.62 eV, a spread of 11% of r²SCAN's value.", "in r²SCAN": {"form": "The guest lies off the sites, 1.85 Å from the nearest.", "guest's nearest atoms' distances, Å": {"Si": [2.33, 2.39, 2.39, 2.44], "Ir": [2.47, 2.47, 2.7, 2.75, 2.75, 2.82]}, "guest's Bader charge, e": 0.38, "guest's Bader volume, Å³": 13.4, "guest's moment, μB": 0.0, "relaxation volume, Å³": 24.2, "atoms around the guest (x y z from it, Å)": "Si 2.33 0.00 -0.15; Si -0.24 1.91 -1.41; Si -0.24 -1.91 -1.41; Si -1.29 0.00 2.08; Ir 0.83 2.06 1.09; Ir 0.83 -2.06 1.09; Ir 0.74 0.00 -2.59; Ir -1.97 1.83 0.57; Ir -1.97 -1.83 0.57; Ir -1.99 0.00 -1.99", "strain energy of the fixed cell, eV": 0.33}}}, "compared": {"Ir-rich": {"lowest of these sites": {"r²SCAN": "Si site", "PBEsol": "Si site", "RPBE": "Si site", "optB86b-vdW": "Si site"}, "each route's highest saddle over the guest on its lowest site, eV": {"as an interstitial": {"r²SCAN": 4.04, "PBEsol": 3.88, "RPBE": 3.69, "optB86b-vdW": 3.75}, "by Ir vacancies": {"r²SCAN": 5.59, "PBEsol": 5.48, "RPBE": 5.24, "optB86b-vdW": 5.29}}, "lowest of these routes": {"r²SCAN": "as an interstitial", "PBEsol": "as an interstitial", "RPBE": "as an interstitial", "optB86b-vdW": "as an interstitial"}}, "Si-rich": {"lowest of these sites": {"r²SCAN": "Ir site", "PBEsol": "Ir site", "RPBE": "Ir site", "optB86b-vdW": "Ir site"}, "each route's highest saddle over the guest on its lowest site, eV": {"as an interstitial": {"r²SCAN": 4.7, "PBEsol": 4.89, "RPBE": 4.32, "optB86b-vdW": 4.43}, "by Ir vacancies": {"r²SCAN": 3.32, "PBEsol": 3.57, "RPBE": 3.22, "optB86b-vdW": 3.38}}, "lowest of these routes": {"r²SCAN": "by Ir vacancies", "PBEsol": "by Ir vacancies", "RPBE": "by Ir vacancies", "optB86b-vdW": "by Ir vacancies"}}}, "notes_on_the_results": {"doubts": ["The route by Ir vacancies has doubts, which its own record lists."]}, "run_times": ["r²SCAN relaxation of the perfect supercell, in our DFT code (96 atoms): 40 s on 16 vCPUs (AMD EPYC).", "r²SCAN single points at the full cutoff, on the fine mesh with a search for lower electronic states, and on the coarse mesh, in our DFT code, 10 runs (96 to 97 atoms): 23 to 56 s each on one H100.", "single points in PBEsol, RPBE, optB86b-vdW, in our DFT code, 4 runs (96 to 97 atoms): 11 to 32 s each on one H100.", "relaxations of a reference crystal or molecule in each functional, in our DFT code, 8 runs (1 to 8 atoms): 8 to 105 s each on 8 vCPUs (AMD EPYC).", "a search for single sites' forms with the learned potential PET-OMat-S 1.0, which only proposes structures, 2 runs (96 atoms): 47 to 73 s each on 4 vCPUs (AMD EPYC).", "r²SCAN relaxations of one site, in our DFT code, 2 runs (96 atoms): 93 to 161 s each on 8 vCPUs (AMD EPYC 9755).", "a search for forms and paths with the learned potential PET-OMat-S 1.0, which only proposes structures, 2 runs (97 atoms): 756 to 1,282 s each on 8 vCPUs (Intel Xeon).", "a stretch of the search for the lowest path, which is many r²SCAN relaxations and elastic bands, in our DFT code (97 atoms): 918 s on one H100."]}